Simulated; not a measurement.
{"formula": "ZrSe5", "space_group": "Cmcm", "property": "Seebeck coefficient against doping and temperature", "of": {"carriers": "electrons"}, "method": {"name": "Boltzmann equation at a constant relaxation time, on r²SCAN's bands with spin–orbit coupling and without rVV10", "program": "The DFT code and BoltzTraP2 26.3.1", "known_error": "In our tests on six undoped semimetals at 300 K, it had the wrong sign in four, and missed the measured coefficients by 9 to 177 μV/K. In later tests with the DFT code on ScAs and WSi₂, whose bands overlap by over 1 eV, it had the right signs, and missed their small coefficients by up to 7 μV/K. In our tests on 18 doped crystals with gaps under 1 eV in r²SCAN, it missed 76 measured coefficients by 24 μV/K in the median, and nine in ten by under 100. Our checks add no k-points between the lines that a note describes, so a value can occasionally be off by several times what they show, above all where many bands cross near an edge, as in a supercell."}, "notes": ["Each mass is that of one parabolic band with as many electrons and the same conductivity or Seebeck coefficient. Those are of the electrons alone, and count the undoped crystal's own among them.", "While one sign of carrier conducts, the coefficient depends on how the relaxation time changes with energy, and not on its length. The second set of values has scattering in proportion to the density of states, which in doped crystals missed measurements by more, nearly always falling short, and sometimes had the wrong sign.", "The highest power factor is sought among the dopings of 10¹⁷ to 10²¹ per cm³ that give the coefficient the carriers' own sign, and leave the Fermi level within 0.5 eV of the gap.", "Doping only moves the Fermi level in the static crystal's bands, which is crude at 10²¹ per cm³. Phonon drag and polarons are left out, and whether the crystal can be so doped or so heated isn't calculated."], "caution": "Some of these results are doubtful; see the notes after them.", "structure": {"cell": {"a": 3.705, "b": 13.807, "c": 12.355}, "sites": [["Zr", "4c", 0, 0.1762, 0.25], ["Se", "4c", 0, 0.8222, 0.25], ["Se", "8f", 0, 0.2825, 0.0601], ["Se", "8f", 0, 0.441, 0.6541]], "relaxed_in": "r²SCAN+rVV10", "starting_structure": "a calculated one, made by putting other elements into a structure from the Materials Project or the Crystallography Open Database and relaxing it with the learned potential PET-OMat"}, "values": {"net_doping_per_cm3": [1e+18, 1e+19, 1e+20, 1e+21], "seebeck_coefficient_microvolt_per_K": {"300 K": [-221, -210, -76, -18], "600 K": [-45, -144, -143, -41], "900 K": [-38, -71, -164, -64]}, "seebeck_coefficient_with_scattering_by_density_of_states_microvolt_per_K": {"300 K": [-178, null, -18, 5], "600 K": [8, -69, -67, -10], "900 K": [20, 1, -77, -21]}, "seebeck_coefficient_by_axis_microvolt_per_K": {"a": {"300 K": [-248, -214, -75, -15], "600 K": [-81, -168, -142, -35], "900 K": [-68, -98, -167, -57]}, "b": {"300 K": [-167, -190, -57, -61], "600 K": [46, -62, -114, -87], "900 K": [62, 31, -129, -126]}, "c": {"300 K": [null, null, -78, -27], "600 K": [39, -78, -147, -54], "900 K": [29, -5, -158, -81]}}, "conductivity_over_relaxation_time_1e18_per_ohm_m_s": {"300 K": [0.62, 3.7, 25, 110], "600 K": [4.1, 4.9, 22, 110], "900 K": [9.8, 10, 20, 110]}, "conductivity_over_relaxation_time_by_axis_1e18_per_ohm_m_s": {"a": {"300 K": [1.4, 8.5, 59, 250], "600 K": [8.6, 11, 51, 250], "900 K": [20, 21, 46, 240]}, "b": {"300 K": [0.0058, 0.031, 0.17, 0.69], "600 K": [0.039, 0.04, 0.14, 0.72], "900 K": [0.091, 0.088, 0.13, 0.78]}, "c": {"300 K": [null, null, 16, 91], "600 K": [3.7, 3.8, 15, 93], "900 K": [8.9, 8.8, 15, 92]}}, "undoped_seebeck_coefficient_microvolt_per_K": {"300 K": -24, "600 K": -31, "900 K": -34}, "undoped_seebeck_coefficient_with_scattering_by_density_of_states_microvolt_per_K": {"300 K": -5, "600 K": 18, "900 K": 22}, "undoped_seebeck_coefficient_by_axis_microvolt_per_K": {"a": {"300 K": -67, "600 K": -68, "900 K": -64}, "b": {"300 K": 46, "600 K": 59, "900 K": 65}, "c": {"300 K": null, "600 K": 52, "900 K": 32}}, "undoped_conductivity_over_relaxation_time_1e18_per_ohm_m_s": {"300 K": 0.49, "600 K": 4.1, "900 K": 9.7}, "undoped_conductivity_over_relaxation_time_by_axis_1e18_per_ohm_m_s": {"a": {"300 K": 1.0, "600 K": 8.5, "900 K": 20}, "b": {"300 K": 0.0049, "600 K": 0.039, "900 K": 0.091}, "c": {"300 K": null, "600 K": 3.7, "900 K": 8.9}}, "undoped_carriers_of_each_sign_per_cm3": {"300 K": 6.5e+17, "600 K": 7.8e+18, "900 K": 2.4e+19}, "fermi_level_above_the_conduction_band_bottom_eV": {"300 K": [-0.05, 0.0, 0.11, 0.39], "600 K": [-0.08, -0.05, 0.08, 0.38], "900 K": [-0.09, -0.07, 0.04, 0.37]}, "conductivity_mass_in_electron_masses": {"300 K": [0.073, 0.077, 0.11, 0.25], "600 K": [0.1, 0.11, 0.13, 0.25], "900 K": [0.14, 0.14, 0.15, 0.25]}, "seebeck_mass_in_electron_masses": {"300 K": [0.5, 0.5, 0.56, 0.61], "600 K": [0.57, 0.57, 0.63, 0.68], "900 K": [0.64, 0.64, 0.67, 0.73]}, "highest_power_factor_over_relaxation_time_1e10_W_per_m_K2_s": {"300 K": 18, "600 K": 46, "900 K": 70}, "doping_at_that_power_factor_per_cm3": {"300 K": 2e+19, "600 K": 1e+20, "900 K": 3e+20}, "seebeck_coefficient_at_that_power_factor_microvolt_per_K": {"300 K": -155, "600 K": -124, "900 K": -131}, "gap_of_these_bands_eV": 0.14}, "ground_state": {"method": "r²SCAN+rVV10", "program": "dft", "energy_above_hull_meV_per_atom": 37, "magnetic_order": "none"}, "notes_on_the_results": {"notes": ["The undoped crystal's own electrons and holes change the coefficient by 10 μV/K or more up to 10¹⁸ per cm³ at 300 K, up to 10¹⁹ at 600 K and up to 10²⁰ at 900 K, and the second set's often at heavier doping and lower temperature too. Those values hang on the gap, and on giving electrons and holes the same relaxation time. r²SCAN usually makes a gap too narrow. HSE06 gives these bands a gap of 0.19 eV.", "The bands have a gap of 0.14 eV, against a gap or overlap of under 0.05 eV without spin–orbit coupling. A narrow gap or an overlap can change much with the method, and these results with it.", "The sums count the calculated bands' states within 1.2 eV of the band edges, with BoltzTraP2's limit on the Fermi function's argument (fd._FD_XMAX) set to 60. For the second set, our script finds the mean squared velocity at each energy in bins of 0.005 meV, on up to eight randomly shifted k-meshes.", "BoltzTraP2 interpolated the bands from 1,922 k-points that symmetry leaves distinct, and misses further points near the edges by about 1 meV. The crystal's lattice planes lie up to 12.4 Å apart, so each k-point near a band edge was put on a line of 12 across the zone, at right angles to those planes. As a check, the sums were repeated with lines of half as many, and with a Fourier series that is smoother from one line to the next, and on a coarser mesh of the interpolated bands, each time with other random shifts. That changes the given tables of Seebeck coefficients and conductivities by 4% or less, with a coefficient's size taken as at least 86 μV/K and at most 500. Any that it changes by over 5%, or doesn't give, is null, as is an axis's coefficient wherever its conductivity is. So is any mass or power factor that rests on one, or itself changes by over 10%, or whose best doping isn't settled.", "If the real crystal has a gap, even HSE06 may leave it too narrow or closed, since the structure was relaxed without one, which can move the bonds that set it.", "The undoped values hang on the gap, and the coefficient above all on the assumption that electrons and holes have the same relaxation time. At 600 and 900 K the two sets disagree even in its sign, so the bands alone don't settle it.", "The values without an axis are for grains of all orientations side by side. It can conduct under 5% as well along b as it does at best, so the coefficient there is of little use, and a few carriers of the other sign can set it.", "The remaining notes are on the crystal's structure and ground state.", "The ground state's bands, in r²SCAN+rVV10, touch or overlap only slightly, and that functional can close a real gap."]}, "run_times": {"this_property": ["r²SCAN single point, 2 runs (12 atoms): 12 s (40 k-points) and 23 s (180 k-points) on 4 vCPUs (AMD EPYC).", "r²SCAN single point with band energies, 4 runs (12 atoms, 80 k-points): from 10 s (bands at 74 k-points) to 29 s (bands at 443 k-points) on 16 vCPUs (AMD EPYC), summing to 67 s.", "r²SCAN single point with band energies, 3 runs (12 atoms, 80 k-points): from 18 s (bands at 29 k-points) to 22 s (bands at 43 k-points) on 4 vCPUs (AMD EPYC), summing to 60 s.", "r²SCAN+SOC single point with band energies, 12 runs (12 atoms, 80 k-points): from 37 s (bands at 40 k-points) to 5.5 min (bands at 211 k-points) on 16 vCPUs, summing to 30 min.", "BoltzTraP2, band interpolation and Boltzmann transport, 4 runs (12 atoms, 10 bands): from 58 s to 2.1 min (both of those: 1,922 irreducible k-points) on 4 vCPUs (AMD EPYC), summing to 6.6 min.", "Together these used 8.9 vCPU-hours."]}}